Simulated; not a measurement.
{"material": "amorphous Ti₄₈La₃₂Nb₂₀ oxide", "nominal_atomic_percent": {"La": 10.88, "Nb": 6.8, "O": 65.99, "Ti": 16.33}, "how_its_cells_were_made": "The learned potential PET-MAD-S 1.6 cooled 6 melts of about 102 atoms (starting temperature 3300 to 4100 K) at 72 to 91 K/ps, with its pressure corrected to DFT's, to 45% of their starting temperature, and then to 300 K in a few ps. VASP, in r²SCAN+rVV10 without spin, then relaxed each glass's atoms and volume at 0 K. Springs kept the hot anions from pairing. So fast a quench leaves more disorder than a real glass has, and the composition may really crystallise or unmix.", "cells": 6, "density": {"method": "The volume that VASP's r²SCAN+rVV10 gave after the learned potential's quench.", "known_error": "It was 4% from the measured density (root mean square) in 45 oxide glasses and dense films.", "g_per_cm3": 4.97}, "thermal_conductivity": {"method": "Calculated by the harmonic theory of Allen and Feldman, in r²SCAN+rVV10 without spin, by our plane-wave PAW DFT code. That relaxed each cell's atoms again at its volume, to 0.003 eV/Å, and found its force constants by perturbation theory, at 500 eV and Γ. They were interpolated to 4×4×4 wavevectors, with the long-ranged forces of the Born charges. A mode's diffusivity sums its couplings to the others by the heat flux, and we gave that sum's delta function a Gaussian's standard deviation of 1 to 1.1 meV, which is four spacings of the lower half of the modes. The modes have Bose–Einstein statistics, and the structure is frozen at every temperature. Anharmonicity, the long free paths of sound waves, any electrons' heat and a film's interfaces are left out.", "known_error": "It usually reads low, and it failed its check on films. For about 55 bulk oxide glasses at room temperature, it gave a median 0.8 of the measured value, and 0.65 to 1.1 for eight in ten. About a quarter of those were measured as diffusivities, which we multiplied by our own heat capacities. For 19 oxide and nitride films the median was 0.8 too, but that range was 0.5 to 1.6, and it predicted the changes between one laboratory's films no better than assuming none. In–Zn and In–Ga–Zn oxides read 0.45 to 0.75, and no oxide of Hf or Zr could be checked. Other temperatures are nearly unchecked, and the cold values can be much lower still, as Si₃N₄'s was at 100 K.", "numerical_tests": "In tests on three to fourteen oxide cells each, other k-points, a higher cutoff or HSE06 moved the value at 300 K by under 2%. Twice the atoms moved Al₂O₃'s by 2%, and SiO₂'s by −1 ± 8%. VASP's force constants, with our own sum, agreed within 3% in two cells.", "cautions": ["Some of these results are doubtful; see the notes after them."], "at_300_k_w_per_m_k": 0.836, "its_standard_error_over_the_cells": 0.02, "by_cell_at_300_k_w_per_m_k": {"1": 0.831, "2": 0.765, "3": 0.852, "4": 0.847, "5": 0.874, "6": 0.849}, "thermal_diffusivity_at_300_k_mm2_per_s": 0.354, "by_temperature_w_per_m_k": {"100 K": 0.412, "150 K": 0.573, "200 K": 0.691, "250 K": 0.775, "300 K": 0.836, "400 K": 0.914, "500 K": 0.958, "600 K": 0.984}, "notes_on_the_results": {"cautions": ["In cells 2 and 6, some interpolated modes away from Γ are imaginary, and are left out."]}}, "minimum_thermal_conductivity": {"method": "Cahill and Pohl's formula, for comparison, with the speeds of sound from Voigt's averages of VASP's r²SCAN+rVV10 elastic constants. For those a learned potential proposed how the ions follow a strain.", "known_error": "For about 75 oxides and nitrides, the value at 300 K was a median 1.0 times the measured one, and 0.7 to 1.6 for eight in ten. Such cells' Young's moduli average about a fifth under the measured ones, so the speeds are probably a tenth low.", "longitudinal_and_transverse_speeds_km_per_s": [5.21, 2.67], "at_300_k_w_per_m_k": 0.93, "at_high_temperature_w_per_m_k": 1.0}, "thermodynamics": {"method": "Our harmonic sums over the same r²SCAN+rVV10 modes of our DFT code, at constant volume.", "known_error": "They weren't checked against measurements. They leave out anharmonicity, expansion, the glass transition and the configurational entropy.", "heat_capacity_j_per_g_k": {"100 K": 0.199, "150 K": 0.3, "200 K": 0.376, "250 K": 0.433, "300 K": 0.475, "400 K": 0.528, "500 K": 0.559, "600 K": 0.578}, "vibrational_entropy_at_300_k_j_per_k_and_mole_of_atoms": 20.2, "zero_point_energy_mev_per_atom": 67.9}, "vibrations": {"method": "Our sums over the same harmonic r²SCAN+rVV10 modes and Allen–Feldman diffusivities of our DFT code, with the cells pooled. A participation ratio is 1 where all atoms share a mode's energy equally.", "known_error": "They weren't checked against measurements. In four cells of various glasses, VASP's wavenumbers agreed within about 5 cm⁻¹ (root mean square). So small a cell describes the lowest band poorly, and overstates a localised mode's participation ratio.", "columns": ["per cent of the modes", "their mean diffusivity in mm²/s", "per cent of the conductivity at 300 K", "their mean participation ratio at Γ", "per cent of the infrared intensity at Γ, by the Born charges of every cell"], "by_wavenumber_per_cm": {"0 to 50": [2.0, 0.856, 6.2, 0.17, 0.1], "50 to 100": [7.4, 0.503, 13.8, 0.2, 1.1], "100 to 150": [9.0, 0.408, 13.3, 0.31, 3.0], "150 to 200": [9.1, 0.35, 11.2, 0.44, 4.6], "200 to 250": [9.1, 0.328, 10.1, 0.45, 6.5], "250 to 300": [8.8, 0.325, 9.2, 0.42, 8.4], "300 to 350": [8.2, 0.325, 8.2, 0.42, 9.5], "350 to 400": [7.6, 0.307, 6.7, 0.4, 7.9], "400 to 450": [6.6, 0.292, 5.2, 0.37, 8.4], "450 to 500": [5.8, 0.257, 3.7, 0.31, 8.2], "500 to 550": [4.6, 0.244, 2.6, 0.28, 8.6], "550 to 600": [4.5, 0.271, 2.5, 0.25, 8.9], "600 to 650": [4.2, 0.294, 2.3, 0.28, 8.9], "650 to 700": [3.2, 0.335, 1.8, 0.28, 6.0], "700 to 750": [2.6, 0.343, 1.3, 0.28, 3.2], "750 to 800": [2.8, 0.301, 1.1, 0.23, 3.6], "800 to 850": [2.6, 0.253, 0.8, 0.17, 1.6], "850 to 900": [1.5, 0.144, 0.2, 0.09, 1.2], "900 to 950": [0.4, 0.083, 0.0, 0.06, 0.2], "950 to 1000": [0.1, 0.032, 0.0, 0.02, 0.1]}}, "dielectric_response": {"method": "Perturbation theory in r²SCAN+rVV10 by our DFT code, on a shifted 2×2×2 mesh, with the ions' part from the harmonic modes at Γ. One soft mode can dominate that part in a cell, so these are medians over every cell.", "known_error": "These weren't themselves checked against measurements. In 356 oxide cells both constants were a median 2% above those of a method in VASP, whose static constant erred by about 25% against measured oxides. That one was 1.6 to 1.8 times too high for five of nine films with much La or Zr, and only 0.4 to 0.6 of the four highest measured constants, those of Nb₂O₅, SrTa₂O₆, LaLuO₃ and a bismuth borate.", "electronic_dielectric_constant": 4.79, "static_dielectric_constant": 25.0, "mean_born_charges_e": {"La": 4.48, "Nb": 5.9, "O": -2.53, "Ti": 4.77}}, "run_times": ["r²SCAN+rVV10 relaxation, perturbation theory with a field and Allen–Feldman sums in our DFT code, 6 runs (100 to 103 atoms): 507 to 671 s each on 16 vCPUs (AMD EPYC)."]}